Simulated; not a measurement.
{"subject": "A step of wet etching: the Si–O bond of Si(OH)₂F–OSi(OH)₃, attacked in water by H₃PO₄, with no further water molecules", "context": "The cluster is a free molecule that stands for one site of SiO₂, with no lattice to hold it. The etchant is met in hot phosphoric acid. Clusters and etchants are crossed systematically, so this needn't be a workable etch, and one step's rate isn't a film's etch rate.", "cluster_smiles": "O[Si](O)(O)[O:2][Si:1](O)(O)F", "etchant_smiles": "[OH:3]P(O)(O)=O", "numbered_atoms": "1 is the centre, 2 leaves it, and 3 or an atom like it attacks. Protons on N, O, S and halogens are free to move, so the names are of the starting forms.", "total_charge": 0, "method": {"search": "A learned potential (OrbMol-v2), with a correction for the solvent that we fitted to DFT, searched at random for the complexes, intermediates and saddles, with protons passing directly or by way of the other molecules. It kept only paths on which the named etchant breaks the named bond, though a water may bind the centre too, and which leave the cluster's other bonds whole. So an attack by another of the molecules, on another bond or on a capping group may be faster. Most of that search ran on a quicker network that we taught to copy the potential, which then refined the lowest. All structures are closed shells, so no path by way of radicals, or of the solid's own electrons and holes, was searched.", "structures_and_vibrations": "B3LYP-D4 in PySCF, in a C-PCM continuum of water with SMD's radii (but at least 2 Å for metals), then converged the lowest candidates, followed each saddle downhill to both its ends by relaxations in short steps, and gave the vibrations, by differences of its forces. Its basis is def2-SVP on H to F, and def2-TZVP on heavier atoms without the main groups' f functions, with diffuse functions on N, chalcogens and halogens. Every structure, vibration and energy here is from DFT or beyond. ", "energies": "Final energies are single points by PySCF, in the def2-TZVPD basis with density fitting, in SMD's continuum of water at 25 °C, with SMD18's radii for Br and I and at least 2 Å for each metal. Elements past Kr have def2's scalar-relativistic core potentials, and there is no other relativity, no spin–orbit coupling and no counterpoise correction. The second continuum is C-PCM, with 1.2 times the van der Waals radii (1.32 Å for H, and at least 2.4 Å for metals) and no surface tensions. The values in a vacuum are on the same structures. There most ions with two or more negative charges don't bind their last electrons, which only the basis holds in. CCSD(T) is a composite estimate of its basis limit in a vacuum, with ωB97M-V's solvation energy added: Hartree–Fock in quadruple zeta, MP2's correlation extrapolated from triple and quadruple zeta (both by PySCF), and Psi4's DLPNO-CCSD(T) less its local MP2 in triple zeta, with its normal cut-offs, but for a tight one on pairs and looser ones on triples. The bases are jun-cc-pV(n+d)Z for H, B to F and Al to Cl, cc-pwCVnZ for the d block, and aug-cc-pwCVnZ less its highest diffuse shell for the heavier p block, with core potentials from Cu on. The d block's outer cores and the heavier p block's d shells are correlated, and other cores are frozen. On 14 small reactions of ours, the local approximation was 0.014 eV (0.6% of their mean size) from canonical CCSD(T) on average, and at most 0.04 eV (3%), and bound every complex a little too weakly.", "charges_and_bond_orders": "Charges, Wiberg's bond orders (both in intrinsic atomic orbitals) and frontier levels are ωB97M-V's in SMD. Atoms are numbered by their lines in that point's own structure, and angles are in degrees.", "free_energies": "A free energy adds to each method's energy the zero-point and thermal terms of a rigid rotor and harmonic oscillator, with Grimme's free-rotor entropy for soft modes, at 1 mol/L. Each state is the lowest arrangement that was found for it, with no symmetry number or entropy of conformers, so values are for one bond. Changes of conformer and of hydrogen bonds, the moves of protons away from an intermediate's centre or within the reactants' and products' complexes, and a metal's uptake of water are all taken to be fast.", "barriers_and_rates": "The barrier is the largest rise in free energy along the path, from the separate reactants, their complex, or any intermediate that is reached before that rise's top. B3LYP-D4, with estimated thermal terms, judges which minima off the path are so reached. But where such a minimum seemed deep enough to raise the barrier, and its way in lay within about 30 kJ/mol of that top, ωB97M-V at 25 °C settles it for all methods. Every method's barrier is along the path that is lowest by ωB97M-V, which needn't be its own lowest. Rates are Eyring's, with no tunnelling or recrossing. The continuum is that of pure water at 25 °C at every temperature, which is a rough stand-in for a hot or concentrated bath, and its own entropy is counted in the energy. Bringing molecules together costs a gas's entropy here, so a barrier from the separate reactants probably grows too fast with temperature, by roughly 15 kJ/mol in 100 K, and these rates give no reliable activation energy."}, "known_errors": "These calculations missed their check against measurements, in every method. On 31 measured rates of molecules in water, ωB97M-V's barriers are 13 kJ/mol (17%) off on average, which is over a hundredfold in rate. It orders 49 of 53 clearly different pairs of molecules' rates rightly, but its differences are about as far off as the measured ones are large. Against 19 etch rates of Si, Ge and their compounds, each taken as one site's barrier, it's 27 kJ/mol (30%) off, and orders only 16 of 21 clear pairs rightly, so it doesn't predict selectivities. Its 22 activation energies are 30 kJ/mol (51%) too low on average. No molecule tested an oxidation, fluoride's attack on Si, or any bond of Si or Ge but Si–O, and nothing tested HfO₂, ZrO₂, a low-k film or any III–V compound but AlN. For Si–O bonds, ωB97M-V's barriers are 13 kJ/mol (19%) too high on average for four methylsiloxanes with H₃O⁺ and OH⁻, but 30 (30%) too low against six etch rates of silica. In our own tests, three new searches in place of the one, with an earlier and less thorough way of following them up, moved 102 barriers by 4 kJ/mol (6%) on average, 13 of them by over 10, and by at most 26. Converging and vibrating the structures again in a triple-zeta basis on every atom moved 21 smaller cases' barriers by 1.2 kJ/mol (1.4%) on average, and by at most 4. The forces leave out the grid's response. Adding it, on a finer grid, moved 34 structures' free energies by 0.3 kJ/mol on average (0.4% of a typical barrier), and by at most 3.", "separate_reactants": {"about": "The zero of every level is the cluster alone at 1 mol/L, and the etchant together with its waters at 1 mol/L, each in the continuum.", "cluster": {"centre": "Si6", "centre's_charge": 2.04, "centre's_neighbours": [{"atoms": "Si6–O5", "group": "O(Si), which leaves", "length_ang": 1.609, "bond_order": 0.73, "charge": -1.03, "hydrogen_bonds_accepted": 0}, {"atoms": "Si6–O7", "group": "OH", "length_ang": 1.621, "bond_order": 0.78, "charge": -0.91, "hydrogen_bonds_accepted": 0, "angle_from_the_leaving_atom": 114}, {"atoms": "Si6–O8", "group": "OH", "length_ang": 1.618, "bond_order": 0.78, "charge": -0.91, "hydrogen_bonds_accepted": 0, "angle_from_the_leaving_atom": 109}, {"atoms": "Si6–F9", "group": "F", "length_ang": 1.608, "bond_order": 0.63, "charge": -0.58, "hydrogen_bonds_accepted": 0, "angle_from_the_leaving_atom": 106}], "highest_filled_eV": -11.588, "lowest_empty_eV": 0.46, "imaginary_modes_counted_as_real_per_cm": ["20i"]}, "etchant_with_its_waters": {"molecules": "H₃PO₄", "highest_filled_eV": -11.412}}, "mechanism": "associative: the centre takes a new group, and the bond breaks afterwards", "lowest_path_found": [{"point": "the reactants' complex", "molecules": "Si₂H₅O₆F + H₃PO₄", "free_energy_at_25_C_kJ_per_mol": {"ωB97M-V": 1.6, "PBE0-D3(BJ)": -5.6, "r²SCAN-D4": -5.9, "LC-ωPBE-D3(BJ)": 0.9, "ωB97M-V in C-PCM": -4.2}, "energy_without_thermal_terms_by_ωB97M-V_kJ_per_mol": -66.5, "centre": "Si6", "centre's_charge": 2.03, "centre's_neighbours": [{"atoms": "Si6–O5", "group": "O(Si), which leaves", "length_ang": 1.617, "bond_order": 0.73, "charge": -1.02, "hydrogen_bonds_accepted": 0}, {"atoms": "Si6–O7", "group": "OH", "length_ang": 1.613, "bond_order": 0.79, "charge": -0.92, "hydrogen_bonds_accepted": 0, "angle_from_the_leaving_atom": 114}, {"atoms": "Si6–O8", "group": "OH", "length_ang": 1.639, "bond_order": 0.72, "charge": -0.88, "hydrogen_bonds_accepted": 1, "angle_from_the_leaving_atom": 111}, {"atoms": "Si6–F9", "group": "F", "length_ang": 1.596, "bond_order": 0.65, "charge": -0.57, "hydrogen_bonds_accepted": 0, "angle_from_the_leaving_atom": 107}]}, {"point": "saddle 1", "what": "Between the two ends of its descents, Si6–O14 forms.", "unstable_mode_per_cm": "96i", "that_mode_mostly_changes": ["Si6–O14"], "free_energy_at_25_C_kJ_per_mol": {"ωB97M-V": 27.2, "PBE0-D3(BJ)": 26.1, "r²SCAN-D4": 23.8, "LC-ωPBE-D3(BJ)": 27.0, "ωB97M-V in C-PCM": 21.9}, "energy_without_thermal_terms_by_ωB97M-V_kJ_per_mol": -41.5, "centre": "Si6", "centre's_charge": 1.96, "centre's_neighbours": [{"atoms": "Si6–O5", "group": "O(Si), which leaves", "length_ang": 1.634, "bond_order": 0.69, "charge": -1.02, "hydrogen_bonds_accepted": 0}, {"atoms": "Si6–O7", "group": "OH", "length_ang": 1.663, "bond_order": 0.69, "charge": -0.87, "hydrogen_bonds_accepted": 1, "angle_from_the_leaving_atom": 116}, {"atoms": "Si6–O8", "group": "OH", "length_ang": 1.639, "bond_order": 0.76, "charge": -0.91, "hydrogen_bonds_accepted": 0, "angle_from_the_leaving_atom": 119}, {"atoms": "Si6–F9", "group": "F", "length_ang": 1.651, "bond_order": 0.56, "charge": -0.62, "hydrogen_bonds_accepted": 0, "angle_from_the_leaving_atom": 97}, {"atoms": "Si6–O14", "group": "O(P)", "length_ang": 2.136, "bond_order": 0.27, "charge": -0.99, "hydrogen_bonds_accepted": 0, "angle_from_the_leaving_atom": 86}]}, {"point": "intermediate 1", "what": "an adduct", "molecules": "Si₂H₈PO₁₀F", "free_energy_at_25_C_kJ_per_mol": {"ωB97M-V": 20.7, "PBE0-D3(BJ)": 18.8, "r²SCAN-D4": 16.6, "LC-ωPBE-D3(BJ)": 19.1, "ωB97M-V in C-PCM": 15.1}, "energy_without_thermal_terms_by_ωB97M-V_kJ_per_mol": -42.5, "centre": "Si6", "centre's_charge": 1.95, "centre's_neighbours": [{"atoms": "Si6–O5", "group": "O(Si), which leaves", "length_ang": 1.645, "bond_order": 0.67, "charge": -1.02, "hydrogen_bonds_accepted": 0}, {"atoms": "Si6–O7", "group": "OH", "length_ang": 1.672, "bond_order": 0.68, "charge": -0.86, "hydrogen_bonds_accepted": 1, "angle_from_the_leaving_atom": 117}, {"atoms": "Si6–O8", "group": "OH", "length_ang": 1.647, "bond_order": 0.75, "charge": -0.91, "hydrogen_bonds_accepted": 0, "angle_from_the_leaving_atom": 119}, {"atoms": "Si6–F9", "group": "F", "length_ang": 1.667, "bond_order": 0.54, "charge": -0.64, "hydrogen_bonds_accepted": 0, "angle_from_the_leaving_atom": 95}, {"atoms": "Si6–O14", "group": "O(P)", "length_ang": 1.998, "bond_order": 0.34, "charge": -0.98, "hydrogen_bonds_accepted": 0, "angle_from_the_leaving_atom": 88}]}, {"point": "saddle 2", "what": "Between the two ends of its descents, H22 moves from O13 to O5.", "unstable_mode_per_cm": "639i", "that_mode_mostly_changes": ["O5–H22", "O13–H22"], "free_energy_at_25_C_kJ_per_mol": {"ωB97M-V": 61.0, "PBE0-D3(BJ)": 56.0, "r²SCAN-D4": 52.1, "LC-ωPBE-D3(BJ)": 56.9, "ωB97M-V in C-PCM": 55.9}, "energy_without_thermal_terms_by_ωB97M-V_kJ_per_mol": 1.4, "centre": "Si6", "centre's_charge": 1.94, "centre's_neighbours": [{"atoms": "Si6–O5", "group": "O(Si), which leaves", "length_ang": 1.832, "bond_order": 0.45, "charge": -0.95, "hydrogen_bonds_accepted": 1}, {"atoms": "Si6–O7", "group": "OH", "length_ang": 1.663, "bond_order": 0.72, "charge": -0.89, "hydrogen_bonds_accepted": 1, "angle_from_the_leaving_atom": 88}, {"atoms": "Si6–O8", "group": "OH", "length_ang": 1.665, "bond_order": 0.71, "charge": -0.89, "hydrogen_bonds_accepted": 1, "angle_from_the_leaving_atom": 88}, {"atoms": "Si6–F9", "group": "F", "length_ang": 1.686, "bond_order": 0.53, "charge": -0.64, "hydrogen_bonds_accepted": 0, "angle_from_the_leaving_atom": 177}, {"atoms": "Si6–O14", "group": "O(P)", "length_ang": 1.718, "bond_order": 0.57, "charge": -0.95, "hydrogen_bonds_accepted": 0, "angle_from_the_leaving_atom": 89}], "other_changing_bonds": [{"atoms": "O5–H22", "length_ang": 1.246, "bond_order": 0.36}, {"atoms": "O13–H22", "length_ang": 1.169, "bond_order": 0.45}]}, {"point": "intermediate 2", "what": "an adduct", "molecules": "Si₂H₈PO₁₀F", "free_energy_at_25_C_kJ_per_mol": {"ωB97M-V": 51.4, "PBE0-D3(BJ)": 53.5, "r²SCAN-D4": 50.9, "LC-ωPBE-D3(BJ)": 51.5, "ωB97M-V in C-PCM": 49.4}, "energy_without_thermal_terms_by_ωB97M-V_kJ_per_mol": -13.1, "centre": "Si6", "centre's_charge": 1.97, "centre's_neighbours": [{"atoms": "Si6–O5", "group": "OH(Si), which leaves", "length_ang": 2.045, "bond_order": 0.29, "charge": -0.84, "hydrogen_bonds_accepted": 0}, {"atoms": "Si6–O7", "group": "OH", "length_ang": 1.641, "bond_order": 0.76, "charge": -0.91, "hydrogen_bonds_accepted": 0, "angle_from_the_leaving_atom": 82}, {"atoms": "Si6–O8", "group": "OH", "length_ang": 1.643, "bond_order": 0.74, "charge": -0.89, "hydrogen_bonds_accepted": 0, "angle_from_the_leaving_atom": 82}, {"atoms": "Si6–F9", "group": "F", "length_ang": 1.656, "bond_order": 0.56, "charge": -0.62, "hydrogen_bonds_accepted": 0, "angle_from_the_leaving_atom": 179}, {"atoms": "Si6–O14", "group": "O(P)", "length_ang": 1.671, "bond_order": 0.62, "charge": -0.97, "hydrogen_bonds_accepted": 0, "angle_from_the_leaving_atom": 87}]}, {"point": "saddle 3", "what": "Between the two ends of its descents, Si6–O5 breaks.", "unstable_mode_per_cm": "102i", "that_mode_mostly_changes": ["O5–Si6"], "free_energy_at_25_C_kJ_per_mol": {"ωB97M-V": 53.6, "PBE0-D3(BJ)": 56.2, "r²SCAN-D4": 53.4, "LC-ωPBE-D3(BJ)": 55.2, "ωB97M-V in C-PCM": 51.2}, "energy_without_thermal_terms_by_ωB97M-V_kJ_per_mol": -10.5, "centre": "Si6", "centre's_charge": 1.98, "centre's_neighbours": [{"atoms": "Si6–O5", "group": "OH(Si), which leaves", "length_ang": 2.248, "bond_order": 0.2, "charge": -0.86, "hydrogen_bonds_accepted": 0}, {"atoms": "Si6–O7", "group": "OH", "length_ang": 1.631, "bond_order": 0.77, "charge": -0.9, "hydrogen_bonds_accepted": 0, "angle_from_the_leaving_atom": 79}, {"atoms": "Si6–O8", "group": "OH", "length_ang": 1.633, "bond_order": 0.75, "charge": -0.89, "hydrogen_bonds_accepted": 0, "angle_from_the_leaving_atom": 79}, {"atoms": "Si6–F9", "group": "F", "length_ang": 1.637, "bond_order": 0.59, "charge": -0.61, "hydrogen_bonds_accepted": 0, "angle_from_the_leaving_atom": 179}, {"atoms": "Si6–O14", "group": "O(P)", "length_ang": 1.656, "bond_order": 0.64, "charge": -0.96, "hydrogen_bonds_accepted": 0, "angle_from_the_leaving_atom": 84}]}, {"point": "the products' complex", "molecules": "SiH₄PO₆F + SiH₄O₄", "free_energy_at_25_C_kJ_per_mol": {"ωB97M-V": 18.7, "PBE0-D3(BJ)": 10.7, "r²SCAN-D4": 11.8, "LC-ωPBE-D3(BJ)": 17.1, "ωB97M-V in C-PCM": 15.4}, "energy_without_thermal_terms_by_ωB97M-V_kJ_per_mol": -40.1, "centre": "Si6", "centre's_charge": 2.03, "centre's_neighbours": [{"atoms": "Si6–O5", "group": "OH(Si), which leaves", "length_ang": 4.943, "bond_order": 0, "charge": -0.93, "hydrogen_bonds_accepted": 0}, {"atoms": "Si6–O7", "group": "OH", "length_ang": 1.6, "bond_order": 0.82, "charge": -0.92, "hydrogen_bonds_accepted": 0}, {"atoms": "Si6–O8", "group": "OH", "length_ang": 1.611, "bond_order": 0.79, "charge": -0.91, "hydrogen_bonds_accepted": 0}, {"atoms": "Si6–F9", "group": "F", "length_ang": 1.605, "bond_order": 0.63, "charge": -0.58, "hydrogen_bonds_accepted": 0}, {"atoms": "Si6–O14", "group": "O(P)", "length_ang": 1.646, "bond_order": 0.66, "charge": -0.98, "hydrogen_bonds_accepted": 0}]}], "barrier": {"at_25_C_kJ_per_mol": {"ωB97M-V": 61.0, "PBE0-D3(BJ)": 61.8, "r²SCAN-D4": 59.3, "LC-ωPBE-D3(BJ)": 56.9, "ωB97M-V in C-PCM": 60.1}, "range_over_the_methods_kJ_per_mol": 4.9, "that_range_as_percent_of_ωB97M-V's_barrier": 8, "by_ωB97M-V_it_runs": "from the separate reactants to saddle 2", "its_parts_by_ωB97M-V_kJ_per_mol": {"energy_in_a_vacuum": -45.4, "the_continuum": 46.8, "zero_point_energy": 3.2, "thermal_enthalpy": -4.1, "minus_T_times_entropy": 60.6}, "the_same_rise_by_the_structures'_B3LYP-D4_kJ_per_mol": 62.4}, "rates": [{"celsius": 25, "barrier_by_ωB97M-V_kJ_per_mol": 61.0, "log10_of_the_rate_per_second_with_1_mol_per_L_of_etchant": {"ωB97M-V": 2.1, "PBE0-D3(BJ)": 2.0, "r²SCAN-D4": 2.4, "LC-ωPBE-D3(BJ)": 2.8, "ωB97M-V in C-PCM": 2.3}, "log10_of_the_dilute_rate_constant_from_the_separate_reactants_by_ωB97M-V_L_per_mol_s": 2.1}, {"celsius": 80, "barrier_by_ωB97M-V_kJ_per_mol": 72.3, "log10_of_the_rate_per_second_with_1_mol_per_L_of_etchant": {"ωB97M-V": 2.2, "PBE0-D3(BJ)": 2.9, "r²SCAN-D4": 3.4, "LC-ωPBE-D3(BJ)": 2.8, "ωB97M-V in C-PCM": 2.9}}, {"celsius": 160, "barrier_by_ωB97M-V_kJ_per_mol": 88.9, "log10_of_the_rate_per_second_with_1_mol_per_L_of_etchant": {"ωB97M-V": 2.2, "PBE0-D3(BJ)": 2.8, "r²SCAN-D4": 3.3, "LC-ωPBE-D3(BJ)": 2.7, "ωB97M-V in C-PCM": 2.9}}], "another_path": {"mechanism": "associative: the centre takes a new group, and the bond breaks afterwards", "points": ["the reactants' complex", "saddle 1", "intermediate 1", {"point": "saddle 4", "what": "Between the two ends of its descents, Si6–O5 breaks and H20 moves from O12 to O5.", "unstable_mode_per_cm": "938i", "that_mode_mostly_changes": ["O5–H20", "O12–H20"], "free_energy_at_25_C_kJ_per_mol": {"ωB97M-V": 67.1, "PBE0-D3(BJ)": 61.8, "r²SCAN-D4": 57.0, "LC-ωPBE-D3(BJ)": 63.1, "ωB97M-V in C-PCM": 60.9}, "energy_without_thermal_terms_by_ωB97M-V_kJ_per_mol": 5.1, "centre": "Si6", "centre's_charge": 1.94, "centre's_neighbours": [{"atoms": "Si6–O5", "group": "O(Si), which leaves", "length_ang": 1.924, "bond_order": 0.39, "charge": -0.95, "hydrogen_bonds_accepted": 1}, {"atoms": "Si6–O7", "group": "OH", "length_ang": 1.655, "bond_order": 0.72, "charge": -0.89, "hydrogen_bonds_accepted": 1, "angle_from_the_leaving_atom": 86}, {"atoms": "Si6–O8", "group": "OH", "length_ang": 1.647, "bond_order": 0.76, "charge": -0.91, "hydrogen_bonds_accepted": 0, "angle_from_the_leaving_atom": 89}, {"atoms": "Si6–F9", "group": "F", "length_ang": 1.667, "bond_order": 0.54, "charge": -0.63, "hydrogen_bonds_accepted": 0, "angle_from_the_leaving_atom": 178}, {"atoms": "Si6–O14", "group": "O(P)", "length_ang": 1.717, "bond_order": 0.57, "charge": -0.96, "hydrogen_bonds_accepted": 0, "angle_from_the_leaving_atom": 88}], "other_changing_bonds": [{"atoms": "O5–H20", "length_ang": 1.236, "bond_order": 0.39}, {"atoms": "O12–H20", "length_ang": 1.2, "bond_order": 0.43}]}, "the products' complex"], "barrier_at_25_C_kJ_per_mol": {"ωB97M-V": 67.1, "PBE0-D3(BJ)": 67.4, "r²SCAN-D4": 62.9, "LC-ωPBE-D3(BJ)": 63.1, "ωB97M-V in C-PCM": 65.1}}, "net_reaction": {"about": "That bond's reaction with the neutral reagent, between separate molecules in the continuum with no explicit water, each at 1 mol/L but for water, which is pure. Against eight measured equilibria, ωB97M-V's net reactions are 28 kJ/mol (109%) too favourable for the four in which HF replaces a borate's OH, and 6 (47%) off on average for the rest.", "smiles": "O=P(O)(O)O + O[Si](O)(O)O[Si](O)(O)F >> O=P(O)(O)O[Si](O)(O)F + O[Si](O)(O)O", "free_energy_at_25_C_kJ_per_mol": {"ωB97M-V": 15.3, "PBE0-D3(BJ)": 15.3, "r²SCAN-D4": 15.9, "LC-ωPBE-D3(BJ)": 15.0, "CCSD(T)": 15.6, "ωB97M-V in C-PCM": 17.3}, "energy_without_thermal_terms_by_ωB97M-V_kJ_per_mol": 14.6}, "starts_in_the_search": 10987, "series": ["Si–OSi(OH)₃, with OH or F on the centre, in which what changes is the number of F groups on the centre", "M(OH)₂F–OM(OH)₃, in which what changes is the element M", "Si(OH)₂F–OSi(OH)₃ with each etchant"], "structures_ang": {"the separate cluster": ["O -1.373 -2.008 1.056", "Si -1.193 -0.834 -0.059", "O -0.459 -1.336 -1.431", "O -2.723 -0.322 -0.278", "O -0.245 0.373 0.488", "Si 1.176 1.127 0.499", "O 1.483 1.993 -0.837", "O 2.341 0.025 0.709", "F 1.125 2.130 1.755", "H -0.593 -2.498 1.358", "H -0.848 -2.066 -1.935", "H -2.898 0.391 -0.910", "H 0.929 2.752 -1.075", "H 3.277 0.275 0.660"], "the reactants' complex": ["O 1.987 0.615 0.662", "Si 1.679 -0.994 0.841", "O 1.682 -1.636 -0.649", "O 2.848 -1.632 1.765", "O 0.223 -1.192 1.563", "Si -1.372 -0.969 1.415", "O -2.017 -1.619 0.087", "O -1.735 0.629 1.429", "F -2.060 -1.686 2.664", "O 0.939 1.877 -1.440", "P -0.441 1.233 -1.800", "O -0.642 1.803 -3.250", "O -1.580 1.915 -0.954", "O -0.453 -0.251 -1.665", "H 2.008 1.192 1.442", "H 0.982 -1.273 -1.241", "H 2.748 -2.517 2.148", "H -1.626 -1.261 -0.745", "H -1.352 1.211 2.106", "H 1.393 1.462 -0.648", "H -1.491 1.585 -3.674", "H -1.722 1.508 -0.056"], "saddle 1": ["O 0.292 1.043 3.437", "Si 0.121 0.141 2.088", "O -1.475 -0.082 1.723", "O 0.640 -1.395 2.243", "O 0.910 0.982 0.959", "Si 1.410 1.108 -0.591", "O 0.325 1.774 -1.662", "O 2.651 0.171 -1.110", "F 2.329 2.466 -0.397", "O -1.075 -2.152 -2.583", "P -1.069 -0.985 -1.535", "O -2.106 -1.420 -0.450", "O -1.620 0.223 -2.358", "O 0.266 -0.662 -0.941", "H -0.072 0.715 4.273", "H -2.084 0.666 1.833", "H -0.937 -3.050 -2.231", "H 0.455 2.713 -1.871", "H 2.405 -0.734 -1.351", "H -1.963 -0.954 0.432", "H 1.589 -1.573 2.331", "H -0.993 1.003 -2.239"], "intermediate 1": ["O 3.458 -0.231 -1.169", "Si 2.015 -0.530 -0.471", "O 2.067 -1.600 0.757", "O 1.100 -1.205 -1.672", "O 1.381 0.832 0.111", "Si 0.117 1.535 0.895", "O -1.116 2.147 -0.055", "O -0.048 1.323 2.520", "F 0.868 3.012 1.076", "O -1.361 -1.872 -1.130", "P -1.926 -0.807 -0.151", "O -2.989 -1.657 0.624", "O -2.681 0.319 -0.928", "O -0.860 -0.199 0.719", "H 4.115 0.309 -0.703", "H 2.464 -2.472 0.610", "H -0.411 -1.685 -1.422", "H -1.054 3.089 -0.275", "H -0.497 0.507 2.782", "H -3.602 -1.159 1.195", "H 1.180 -0.857 -2.575", "H -2.221 1.201 -0.740"], "saddle 2": ["O -1.400 -2.819 -1.161", "Si -0.098 -1.859 -1.327", "O -0.152 -1.330 -2.870", "O 1.272 -2.669 -0.957", "O -0.175 -0.551 -0.317", "Si 1.077 0.775 -0.134", "O 0.883 1.095 -1.754", "O 2.138 -0.381 0.419", "F 2.176 2.034 0.086", "O -1.138 1.363 3.246", "P -1.316 1.338 1.698", "O -2.212 2.599 1.525", "O -1.943 0.058 1.172", "O 0.042 1.546 1.001", "H -1.439 -3.440 -0.418", "H 0.204 -0.425 -2.964", "H 1.887 -2.133 -0.413", "H 1.459 1.792 -2.103", "H 3.029 -0.055 0.617", "H -0.619 0.632 3.632", "H -2.503 2.805 0.617", "H -1.174 -0.375 0.406"], "intermediate 2": ["O 2.279 1.689 1.846", "Si 1.982 0.409 0.887", "O 1.566 -0.950 1.653", "O 3.337 0.241 0.012", "O 0.670 0.815 -0.102", "Si -0.150 -0.248 -1.644", "O -0.363 1.258 -2.260", "O 1.298 -1.022 -1.585", "F -0.791 -1.099 -2.911", "O -2.302 0.942 0.851", "P -1.919 -0.591 0.851", "O -1.077 -1.031 1.984", "O -3.253 -1.431 0.854", "O -1.307 -0.779 -0.561", "H 1.732 1.838 2.632", "H -3.896 -1.213 0.154", "H 3.234 -0.321 -0.775", "H -0.822 1.295 -3.114", "H 1.393 -1.784 -2.177", "H -2.630 1.293 1.698", "H 0.600 -1.068 1.857", "H 0.422 1.755 -0.150"], "saddle 3": ["O 2.569 1.558 1.823", "Si 2.036 0.359 0.855", "O 1.615 -0.986 1.651", "O 3.288 0.127 -0.162", "O 0.671 0.872 0.037", "Si -0.291 -0.122 -1.735", "O -0.160 1.413 -2.271", "O 1.023 -1.070 -1.532", "F -0.979 -0.835 -3.038", "O -3.371 -1.265 0.591", "P -1.949 -0.610 0.800", "O -2.160 0.805 1.464", "O -1.015 -1.405 1.621", "O -1.541 -0.390 -0.683", "H 2.096 1.747 2.647", "H 0.646 -1.199 1.695", "H 3.073 -0.428 -0.930", "H -0.531 1.587 -3.150", "H 1.082 -1.857 -2.096", "H -3.827 -1.532 1.409", "H -2.779 1.404 1.009", "H 0.504 1.828 -0.004"], "the products' complex": ["O -2.236 -0.814 0.089", "Si -1.233 -2.106 -0.080", "O -2.172 -3.400 -0.367", "O -0.245 -1.694 -1.337", "O -0.276 -2.379 1.196", "Si -0.298 2.461 0.190", "O -1.540 1.714 -0.489", "O -0.223 3.933 -0.461", "F -0.479 2.550 1.781", "O 3.417 0.896 0.655", "P 1.957 0.400 0.374", "O 1.390 -0.288 1.554", "O 2.061 -0.467 -0.924", "O 1.136 1.682 -0.032", "H -2.980 -0.853 0.711", "H -1.790 -4.291 -0.365", "H -0.636 -1.436 -2.188", "H -1.808 0.787 -0.260", "H 0.501 4.542 -0.250", "H 3.864 1.383 -0.061", "H 0.374 -1.667 1.429", "H 1.215 -0.954 -1.164"], "saddle 4": ["O 1.740 -2.188 1.471", "Si 0.728 -0.916 1.505", "O 0.997 -0.058 2.859", "O -0.798 -1.529 1.374", "O 0.876 0.012 0.151", "Si 0.107 1.724 -0.270", "O -0.314 1.813 1.329", "O 1.558 2.175 -0.904", "F -0.603 3.177 -0.674", "O -2.077 -1.365 -0.976", "P -1.086 -0.547 -1.851", "O 0.319 -1.135 -1.874", "O -1.798 -0.555 -3.230", "O -0.988 0.901 -1.305", "H 2.679 -2.064 1.681", "H 0.596 0.832 2.815", "H -1.733 -1.514 -0.045", "H -0.805 2.610 1.582", "H 2.277 1.535 -0.800", "H 0.806 -0.648 -0.891", "H -1.122 -2.181 2.015", "H -1.357 -0.082 -3.961"]}, "run_times": ["search by a learned potential (OrbMol-v2) plus a model of solvation, 3 runs (13 to 22 atoms): 104 to 1,273 s each on 16 vCPUs (AMD EPYC, Intel Xeon).", "convergence of saddles, with the descents to their ends, by B3LYP-D4 in C-PCM water, in PySCF, 4 runs (22 atoms): 599 to 944 s each on 8 vCPUs (AMD EPYC, Intel Xeon).", "relaxation of the lowest candidates by B3LYP-D4 in C-PCM water, in PySCF, 5 runs (14 to 22 atoms): 283 to 696 s each on 8 vCPUs (AMD EPYC, Intel Xeon).", "vibrations by B3LYP-D4 in C-PCM water, in PySCF, 10 runs (13 to 22 atoms): 157 to 979 s each on 16 vCPUs (AMD EPYC, Intel Xeon).", "search by a learned potential (OrbMol-v2) plus a model of solvation, 2 runs (8 to 9 atoms): 161 to 208 s each on 4 vCPUs (AMD EPYC).", "relaxation of the lowest candidates by B3LYP-D4 in C-PCM water, in PySCF, 3 runs (8 to 13 atoms): 57 to 359 s each on 4 vCPUs (AMD EPYC).", "vibrations by B3LYP-D4 in C-PCM water, in PySCF, 2 runs (8 to 9 atoms): 62 to 79 s each on 4 vCPUs (AMD EPYC).", "def2-TZVPD single points in PySCF, in four functionals in SMD water, and in ωB97M-V also in C-PCM and a vacuum, 8 runs (22 atoms): 368 to 554 s each on 8 vCPUs (AMD EPYC, Intel Xeon).", "def2-TZVPD single points in PySCF, in four functionals in SMD water, and in ωB97M-V also in C-PCM and a vacuum, 4 runs (8 to 14 atoms): 118 to 300 s each on 4 vCPUs (AMD EPYC, Intel Xeon)."]}